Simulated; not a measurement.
{"formula": "MgAl10O16", "space_group": "R3m", "property": "surface energy and band edges", "of": {"face": "(1 0 -1 4)", "terminations": ["half a plane of Al4O8, with 2 Al at 1.03 Å beneath it as cut", "half a plane of Al4O8, with MgAl at 1.05 Å beneath it as cut"]}, "method": {"name": "r²SCAN on a slab", "program": "dft"}, "notes": ["The cut leaves half of one plane on each side, and a face that ends in a whole plane can have very different values.", "The cut breaks 14.3 Al–O (1.78 to 1.99 Å) and 1.6 Mg–O (1.92 Å) bonds per nm², for the two new faces together.", "The slab's two sides differ, so its energy and stress are their means, and any pair of numbers is in the order of the terminations.", "The slab is bare and stoichiometric. A learned potential (PET-OMat) chose its cut.", "The remaining notes are on the crystal's structure and ground state.", "The gap in r²SCAN is typically 20 to 30% too narrow, by our tests."], "caution": "Some of these results are doubtful; see the notes after them.", "values": {"mean_surface_energy_J_per_m2": null, "ionisation_energy_eV": null, "electron_affinity_eV": null}, "structure": {"cell": {"a": 5.659, "c": 27.115}, "sites": [["Mg", "3a", 0, 0, 0.0002], ["Al", "3a", 0, 0, 0.1186], ["Al", "3a", 0, 0, 0.3121], ["Al", "3a", 0, 0, 0.5], ["Al", "3a", 0, 0, 0.6207], ["Al", "9b", 0.1613, 0.8387, 0.8894], ["Al", "9b", 0.168, 0.832, 0.3964], ["O", "3a", 0, 0, 0.1873], ["O", "3a", 0, 0, 0.4343], ["O", "3a", 0, 0, 0.6873], ["O", "3a", 0, 0, 0.9275], ["O", "9b", 0.1542, 0.8458, 0.2675], ["O", "9b", 0.1654, 0.8346, 0.7625], ["O", "9b", 0.1659, 0.8341, 0.5236], ["O", "9b", 0.1871, 0.8129, 0.0214]], "relaxed_in": "r²SCAN", "starting_structure": "a calculated one from the Materials Project", "slab": {"atoms": 135, "thickness_A": 19.9, "surface_cell": {"a": 5.66, "b": 11.15, "gamma": 90.0}}}, "ground_state": {"method": "r²SCAN", "program": "dft", "energy_above_hull_meV_per_atom": 30, "magnetic_order": "none"}, "notes_on_the_results": {"notes": ["As cut, the slab has an electric field inside, from a polar cut or from charge that passes between its sides, and it wasn't relaxed. Another termination of this face needn't have one. Such a field tilts a slab's levels, and makes its energy depend on its thickness. So its figures are unreliable, and none is given as a value."], "on_the_method": {"known_error": "None applies, since it gives no value."}}, "run_times": {"this_property": ["The learned potential PET-OMat, first guess at the structure, which DFT may not use (27 atoms): 8 s on 4 vCPUs (Intel Xeon).", "The learned potential PET-OMat, screening and relaxations of candidate slabs, 6 runs: from 1.8 min (at most 128 atoms, 1 face) to 10 min (at most 128 atoms, 9 faces) on 16 vCPUs, summing to 27 min.", "r²SCAN single point, 19 runs: from 21 s (81 atoms, 16 k-points, cell with vacuum) to 9.4 min (162 atoms, 40 k-points, cell with vacuum) on 16 vCPUs (AMD EPYC), summing to 47 min.", "r²SCAN single point, 5 runs (27 atoms): from 11 s (48 k-points) to 41 s (64 k-points) on 4 vCPUs, summing to 2.2 min.", "r²SCAN relaxation in a fixed cell, 2 runs (4 k-points, cell with vacuum): 45 s (108 atoms, 6 steps) and 2.1 min (162 atoms, 11 steps) on 16 vCPUs (AMD EPYC).", "r²SCAN single point with band energies (162 atoms, 9 k-points, bands at 14 k-points, cell with vacuum): 3.1 min on 16 vCPUs (AMD EPYC).", "r²SCAN single point with band energies, 2 runs (27 atoms, bands at 1 k-point): 8 s (25 k-points) and 8 s (32 k-points) on 4 vCPUs (AMD EPYC).", "HSE06 single point with band energies (27 atoms, 25 k-points, bands at 1 k-point): 18 s on 16 vCPUs (AMD EPYC).", "HSE06 single point (108 atoms, 4 k-points, cell with vacuum): 1.8 h on 16 vCPUs (Intel Xeon).", "Together these used 51 vCPU-hours.", "These runs were for 7 cuts of its faces together."]}}